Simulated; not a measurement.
{"formula": "SrBPO5", "space_group": "P3_121", "property": "electric field gradients and quadrupole couplings", "method": {"name": "r²SCAN", "program": "dft", "known_error": "In our tests on 74 crystals, 83 quadrupole couplings of various elements lay typically 10% from the measured ones, and within 25% four times in five, though small ones can be far off."}, "notes": ["The gradients are for atoms at rest. Vzz is the tensor's principal value of largest size. A coupling is the size of eQVzz/h, for the isotope's tabulated quadrupole moment Q (Stone, IAEA, INDC(NDS)-0833, 2021). A site's number counts its element's sites in the structure's order.", "The remaining notes are on the crystal's structure and ground state.", "The gap in r²SCAN is typically 20 to 30% too narrow, by our tests."], "caution": "Some of these results are doubtful; see the notes after them.", "values": {"sites": {"Sr": {"Vzz_1e21_V_per_m2": -8.37, "asymmetry": 0.24, "isotope": "87Sr", "quadrupole_coupling_size_MHz": 61.8, "highest_NQR_line_MHz": 10.2}, "B": {"Vzz_1e21_V_per_m2": -0.87, "asymmetry": 0.91, "Vzz_axis": "along c", "isotope": "11B", "quadrupole_coupling_size_MHz": 0.853, "highest_NQR_line_MHz": 0.482}, "P": {"Vzz_1e21_V_per_m2": 5.32, "asymmetry": 0.93}, "O1": {"Vzz_1e21_V_per_m2": 9.76, "asymmetry": 0.57, "isotope": "17O", "quadrupole_coupling_size_MHz": 6.04, "highest_NQR_line_MHz": 1.72}, "O2": {"Vzz_1e21_V_per_m2": 8.16, "asymmetry": 0.2, "isotope": "17O", "quadrupole_coupling_size_MHz": 5.05, "highest_NQR_line_MHz": 1.5}, "O3": {"Vzz_1e21_V_per_m2": 10.5, "asymmetry": 0.63, "isotope": "17O", "quadrupole_coupling_size_MHz": 6.49, "highest_NQR_line_MHz": 1.83}}}, "structure": {"cell": {"a": 6.864, "c": 6.823}, "sites": [["Sr", "3a", 0.3936, 0, "1/3"], ["B", "3a", 0.9013, 0, "1/3"], ["P", "3b", 0.4048, 0, "5/6"], ["O", "3b", 0.9558, 0, "5/6"], ["O", "6c", 0.1382, 0.5869, 0.3118], ["O", "6c", 0.1499, 0.3373, 0.0387]], "relaxed_in": "r²SCAN", "starting_structure": "a measured one from the Crystallography Open Database"}, "ground_state": {"method": "r²SCAN", "program": "dft", "energy_above_hull_meV_per_atom": 0, "magnetic_order": "none"}, "notes_on_the_results": {"notes": ["By Löwdin's projections, B's p orbital along the axis of Vzz holds 0.61 electrons, and the two across it 0.57 each on average. These counts move charge from anions to cations, so they compare only between sites with like neighbours, and to about 0.03 electron. So small an imbalance says little about the gradient.", "Where the asymmetry is near 1, Vzz's sign and axis say little."]}, "run_times": {"this_property": ["r²SCAN single point with electric field gradients (24 atoms, 144 k-points): 14 s on 4 vCPUs (AMD EPYC).", "r²SCAN single point (24 atoms, 144 k-points): 21 s on 4 vCPUs (AMD EPYC).", "Together these used 2.3 vCPU-minutes."]}}